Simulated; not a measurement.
{"formula": "Be(H2PO2)2", "space_group": "P4_12_12", "property": "dielectric response", "method": {"name": "r²SCAN perturbation theory for the field, and r²SCAN+rVV10 finite displacements for the vibrations, at 0 K", "program": "dft"}, "notes": ["Any group that turns in the real crystal, and would add to the static permittivity, is held here in one orientation.", "The indices and the reflectance, at normal incidence, hold well below the gap and above the vibrations, and the polarisability is by Clausius and Mossotti's relation. A single permittivity is a mean over directions, and the single index and the reflectance follow from the mean electronic permittivity. The principal indices are listed lowest first, and the birefringence is their spread.", "Tensors have x along a and y in the plane of a and b, and a Born tensor is that of the atom at its site's listed position, with a row for each direction of the field. An element's sites are numbered in the structure's order.", "The listed frequencies are harmonic, at Γ and transverse, with each degenerate set given once. Stability away from Γ wasn't calculated.", "The static permittivity is for a cell that keeps its shape, so it leaves out any part from a piezoelectric strain.", "The remaining notes are on the crystal's structure and ground state.", "The gap in r²SCAN+rVV10 is typically 20 to 30% too narrow, by our tests."], "caution": "Some of these results are doubtful; see the notes after them.", "values": {"static_permittivity": 4.06, "electronic_permittivity": 2.46, "ionic_permittivity": 1.6, "refractive_index": 1.57, "principal_refractive_indices": [1.557, 1.575, 1.575], "birefringence": 0.018, "reflectance_below_the_gap": 0.049, "electronic_polarisability_Å3_per_formula_unit": 9.29, "static_permittivity_tensor": [[3.92, 0, 0], [0, 3.92, 0], [0, 0, 4.33]], "electronic_permittivity_tensor": [[2.48, 0, 0], [0, 2.48, 0], [0, 0, 2.42]], "born_charges_e": [{"site": "Be", "mean": 2.09, "tensor": [[2.14, 0.01, 0.28], [0.01, 2.14, -0.28], [-0.16, 0.16, 1.99]]}, {"site": "H1", "mean": -0.21, "tensor": [[-0.21, -0.03, 0.01], [-0.02, -0.25, 0.04], [0, -0.01, -0.16]]}, {"site": "H2", "mean": -0.19, "tensor": [[-0.16, -0.01, -0.02], [-0.02, -0.2, -0.02], [-0.04, -0.01, -0.21]]}, {"site": "P", "mean": 2.43, "tensor": [[3.21, 0.01, -0.35], [0.03, 1.98, 0.29], [-0.28, 0.39, 2.11]]}, {"site": "O1", "mean": -1.52, "tensor": [[-1.12, 0.35, 0.01], [0.35, -2.17, 0.52], [0.06, 0.36, -1.28]]}, {"site": "O2", "mean": -1.56, "tensor": [[-1.12, -0.25, -0.25], [-0.33, -2.1, -0.71], [-0.2, -0.69, -1.46]]}], "infrared_active_frequencies_cm-1": [50, 54, 64, 80, 100, 120, 129, 131, 166, 168, 186, 240, 272, 333, 340, 374, 466, 485, 518, 692, 709, 731, 736, 738, 820, 823, 842, 936, 946, 946, 1078, 1080, 1085, 1102, 1120, 1126, 1130, 1137, 1150, 1160, 1161, 1173, 2448, 2451, 2453, 2478, 2478, 2483], "permittivity_that_each_adds": [0.12, 0.08, 0.0, 0.1, 0.02, 0.0, 0.03, 0.03, 0.02, 0.08, 0.0, 0.06, 0.04, 0.03, 0.0, 0.0, 0.11, 0.01, 0.05, 0.16, 0.07, 0.14, 0.0, 0.04, 0.05, 0.06, 0.0, 0.0, 0.0, 0.0, 0.04, 0.0, 0.0, 0.06, 0.01, 0.03, 0.0, 0.0, 0.0, 0.0, 0.08, 0.04, 0.0, 0.0, 0.0, 0.0, 0.0, 0.0], "other_optical_frequencies_cm-1": [34, 43, 51, 72, 102, 114, 133, 134, 165, 166, 209, 221, 243, 270, 276, 326, 372, 374, 482, 512, 524, 692, 692, 733, 736, 818, 832, 836, 935, 937, 946, 1079, 1081, 1088, 1119, 1122, 1124, 1138, 1139, 1154, 1160, 1162, 1172, 2447, 2449, 2453, 2477, 2478, 2483], "highest_polar_longitudinal_frequency_cm-1": 2483}, "structure": {"cell": {"a": 4.998, "c": 19.024}, "sites": [["Be", "4a", 0.01, 0.01, 0], ["H", "8b", 0.0075, 0.1623, 0.1851], ["H", "8b", 0.018, 0.4378, 0.3543], ["P", "8b", 0.0036, 0.4411, 0.1752], ["O", "8b", 0.0565, 0.2197, 0.9362], ["O", "8b", 0.0617, 0.7113, 0.9715]], "relaxed_in": "r²SCAN+rVV10", "starting_structure": "a measured one from the Crystallography Open Database"}, "ground_state": {"method": "r²SCAN+rVV10", "program": "dft", "energy_above_hull_meV_per_atom": 32, "magnetic_order": "none"}, "notes_on_the_results": {"notes": ["Of the 1.60 that the ions add to the mean permittivity, 0.16 comes from the vibration at 692 cm⁻¹ (kinetic energy 80% Be) and 0.14 from that at 731 cm⁻¹ (78% Be and 10% O). The lowest vibration that adds 0.1 or more is at 50 cm⁻¹ (48% O and 42% P), and adds 0.12. The polar vibrations' mean frequency, weighted by what each adds and taken over inverse squares, is 125 cm⁻¹.", "The lowest optical vibration's kinetic energy is 56% O and 36% P, and the highest one's 96% H.", "The lowest vibration at Γ, at 34 cm⁻¹, is too near zero to tell whether the crystal would distort.", "The remaining notes are on the crystal's structure and ground state.", "Its volume ends 6% smaller than in the measured structure from which it began. The calculation leaves out thermal and zero-point expansion."], "on_the_method": {"known_error": "In our tests against measurements, in r²SCAN, electronic permittivities of main-group and closed-shell compounds were typically 4% too high (65 crystals), and static ones under 20 were 4% off (85, mostly measured at room temperature), but no tested crystal was molecular or hydrogen-bonded."}}, "run_times": {"this_property": ["r²SCAN+rVV10 finite-difference Γ-point phonons with their ground state (44 atoms, 32 k-points): 3.8 min on 16 vCPUs (AMD EPYC).", "r²SCAN DFPT permittivity and Born charges with their ground state (44 atoms, 32 k-points, further k-points of its own for the field's response): 13 s on 16 vCPUs (AMD EPYC).", "Together these used 64 vCPU-minutes."]}}